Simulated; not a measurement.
{"formula": "C14H12O8Zn2", "space_group": "I4_1/a", "property": "refractive index and optical absorption", "method": {"name": "r²SCAN+rVV10 by independent particles, moved to HSE06's gap, without excitons, local fields, phonons or spin–orbit coupling", "program": "dft", "known_error": "In our tests on 54 crystals with direct gaps over 1.2 eV, it missed the refractive index measured below the gap by 3% on average, while Abbe numbers were about a quarter too high, and absorption near the edge was often only half the measured."}, "notes": ["The onsets share the error of HSE06's gap. In our tests on 19 crystals other than halides to which it gave over 6 eV, HSE06 missed the measured gap, mostly an edge of absorption, by 0.65 eV on average, and was usually too narrow.", "The remaining notes are on the crystal's structure and ground state.", "The gap in r²SCAN+rVV10 is typically 20 to 30% too narrow, by our tests."], "structure": {"origin_choice": 2, "cell": {"a": 7.315, "c": 24.635}, "sites": [["Zn", "8e", 0, 0.25, 0.0304], ["H", "16f", 0.0462, 0.0881, 0.4005], ["H", "16f", 0.0747, 0.3447, 0.5269], ["H", "16f", 0.1248, 0.4316, 0.3499], ["C", "8e", 0, 0.25, 0.5531], ["C", "16f", 0.0292, 0.0091, 0.6249], ["C", "16f", 0.106, 0.3844, 0.661], ["C", "16f", 0.2052, 0.0257, 0.305], ["O", "16f", 0.1404, 0.0681, 0.2591], ["O", "16f", 0.1516, 0.4055, 0.1751]], "relaxed_in": "r²SCAN+rVV10", "starting_structure": "a measured one from the Crystallography Open Database"}, "values": {"refractive_index_at_long_wavelengths": 1.66, "electronic_permittivity": 2.75, "refractive_index_at_589_nm": 1.68, "refractive_index_at_589_nm_by_polarisation": {"across c": 1.66, "along c": 1.7}, "birefringence_at_long_wavelengths": 0.034, "birefringence_at_589_nm": 0.036, "abbe_number": 57, "onset_of_direct_absorption_at_1_per_μm_eV": 6.18, "onset_above_band_gap_eV": 0.13, "onset_of_direct_absorption_at_10_per_μm_eV": 6.55, "direct_absorption_at_589_nm_per_μm": 0, "efficiency_of_an_ideal_solar_cell_0.5_μm_thick_by_direct_absorption_percent": 0.0}, "ground_state": {"method": "r²SCAN+rVV10", "program": "dft", "energy_above_hull_meV_per_atom": 132, "magnetic_order": "none"}, "notes_on_the_results": {"notes": ["Every transition is moved up by 1.28 eV, which makes the least direct gap 6.12 eV, as in HSE06. The band gap in HSE06 is 6.06 eV, and without phonons nothing is absorbed between the two.", "The transition across r²SCAN+rVV10's least direct gap, at Γ, is forbidden or nearly so: its Kane energy 2|p|²/m is under 0.01 eV. The first transition at that point whose mean Kane energy is 1 eV or more lies 0.79 eV higher.", "The polarisations' onsets lie close together: their spread, from where one reaches 1 per μm to where all do, is 0.03 eV.", "Up to 13 eV, the mean ε₂, smoothed by 0.1 eV, has a peak of 2.6 at 8.3 eV."]}, "run_times": {"this_property": ["HSE06 single point with band energies (72 atoms, 9 k-points, bands at 6 k-points): 31 s on 16 vCPUs (AMD EPYC).", "r²SCAN+rVV10 single point with independent-particle optics (72 atoms, 32 k-points, 306 bands, k·p interpolation between the k-points): 38 s on 16 vCPUs (AMD EPYC).", "r²SCAN+rVV10 single point with independent-particle optics (72 atoms, 32 k-points, 1 k-point for the optics, 113 empty bands): 37 s on 16 vCPUs (AMD EPYC).", "Together these used 28 vCPU-minutes."]}}